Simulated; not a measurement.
{"formula": "HfNiAl2", "space_group": "P4/mmm", "property": "orbital make-up of the electronic states", "method": {"name": "r²SCAN, with Löwdin's projections of the states", "program": "our DFT code", "known_error": "In our tests on 61 crystals, our DFT code and VASP agreed within 0.05 eV on a centre and 1 point on a share nine times in ten, but another choice of orbitals often changes a share by 10 to 60% of itself, and typically moves a centre by 0.1 eV, or by 0.3 for an early metal's d and 0.7 for a metal's p."}, "notes": ["Our DFT code projects the states on free atoms' orbitals, made orthogonal by Löwdin's method, and our own script averages over energy, so counts and shares are approximate.", "A shell's centre is the mean energy of the middle 80% of its filled states, over all its element's atoms, and its marks are the means around their 10% and 90% points. Its count includes its share of the bonds, so a formally empty shell has one too.", "Energies are from the Fermi level, and states are counted down to −12 eV, or −17 for Hf 5d and Al 3p. A shell may have gaps between its marks, so its centre is a mean and needn't be a level. Weight in a distant band can pull a mark far out, and the centre too.", "Densities of states are of both spins, and are converged to about 5%, except beside narrow peaks and in dips. Those at the Fermi level are averaged over about 0.1 eV, so beside a steep edge they take in its tail.", "The rest of the states lies in shells that aren't named, such as most elements' outer s, or in no orbital, as between the atoms. Most metals' empty p shells aren't projected on, so their neighbours' counts and shares take in part of that weight.", "These states are calculated without spin–orbit coupling, which would split Hf 5d."], "structure": {"cell": {"a": 2.939, "c": 6.957}, "sites": [["Hf", "1a", 0, 0, 0], ["Ni", "1b", 0, 0, 0.5], ["Al", "2h", 0.5, 0.5, 0.2999]], "relaxed_in": "r²SCAN", "starting_structure": "a calculated one from the Alexandria database"}, "values": {"filled_shells": {"Hf 5d": {"electrons_per_atom": 3.3, "centre_eV": -1.91, "lower_mark_eV": -5.1, "upper_mark_eV": -0.4}, "Ni 3d": {"electrons_per_atom": 9.0, "centre_eV": -2.24, "lower_mark_eV": -3.8, "upper_mark_eV": -1.0}, "Al 3p": {"electrons_per_atom": 2.3, "centre_eV": -3.71, "lower_mark_eV": -7.5, "upper_mark_eV": -0.9}}, "states_at_the_fermi_level_per_eV_per_atom": 0.38, "mean_states_per_eV_per_atom_in_ranges_from_the_fermi_level": {"−1.5 to 0 eV": 0.68, "−0.3 to 0 eV": 0.47, "0 to 0.3 eV": 0.3, "0 to 1.5 eV": 0.31}, "shares_at_the_fermi_level_percent": {"Hf 5d": 47, "Al 3p": 23, "Ni 3d": 22, "the rest": 8}, "states_at_the_fermi_level_per_eV_per_atom_of_its_element": {"Hf 5d": 0.7, "Ni 3d": 0.33, "Al 3p": 0.18}}, "ground_state": {"method": "r²SCAN", "program": "our DFT code", "energy_above_hull_meV_per_atom": 100, "magnetic_order": "none"}, "notes_on_the_results": {"notes": ["Within 1.5 eV of the Fermi level the density of states, per eV and atom and averaged over about 0.1 eV, is highest (0.92) at −0.75 eV. Within 1.5 eV of the Fermi level it is lowest (0.14) at +1.30 eV.", "The remaining notes are on the crystal's structure and ground state.", "Another structure of this formula, one from Alexandria in space group Cmcm, lies 80 meV per atom below the crystal."]}, "run_times": {"this_property": ["Our DFT code, r²SCAN single point with density of states (4 atoms, 720 k-points, 4,840-point k-mesh for the density of states): 27 s on 4 vCPUs (Intel Xeon)."]}}